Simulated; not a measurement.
{"formula": "VRu", "space_group": "P2/m", "property": "orbital make-up of the electronic states", "method": {"name": "r²SCAN, with Löwdin's projections of the states", "program": "our DFT code", "known_error": "In our tests on 61 crystals, our DFT code and VASP agreed within 0.05 eV on a centre and 1 point on a share nine times in ten, but another choice of orbitals often changes a share by 10 to 60% of itself, and typically moves a centre by 0.1 eV, or by 0.3 for an early metal's d and 0.7 for a metal's p."}, "notes": ["Our DFT code projects the states on free atoms' orbitals, made orthogonal by Löwdin's method, and our own script averages over energy, so counts and shares are approximate.", "A shell's centre is the mean energy of the middle 80% of its filled states, over all its element's atoms, and its marks are the means around their 10% and 90% points. Its count includes its share of the bonds, so a formally empty shell has one too.", "Energies are from the Fermi level, and states are counted down to −12 eV, or −17 for V 3d. A shell may have gaps between its marks, so its centre is a mean and needn't be a level. Weight in a distant band can pull a mark far out, and the centre too.", "Densities of states are of both spins, and are converged to about 5%, except beside narrow peaks and in dips. Those at the Fermi level are averaged over about 0.1 eV, so beside a steep edge they take in its tail.", "The rest of the states lies in shells that aren't named, such as most elements' outer s, or in no orbital, as between the atoms. Most metals' empty p shells aren't projected on, so their neighbours' counts and shares take in part of that weight.", "The remaining notes are on the crystal's structure and ground state.", "r²SCAN can give a metal moments that are too large, or that the real one lacks, and can choose the wrong order."], "caution": "The crystal's structure or ground state is in some doubt; see the notes after the results.", "values": {"filled_shells": {"V 3d": {"electrons_per_atom": 3.8, "centre_eV": -2.52, "lower_mark_eV": -4.7, "upper_mark_eV": -0.5}, "Ru 4d": {"electrons_per_atom": 7.3, "centre_eV": -3.19, "lower_mark_eV": -4.9, "upper_mark_eV": -1.2}}, "states_at_the_fermi_level_per_eV_per_atom": 0.48, "mean_states_per_eV_per_atom_in_ranges_from_the_fermi_level": {"−1.5 to 0 eV": 0.8, "−0.3 to 0 eV": 0.71, "0 to 0.3 eV": 0.49, "0 to 1.5 eV": 1.51}, "shares_at_the_fermi_level_percent": {"V 3d": 59, "Ru 4d": 27, "the rest": 13}, "states_at_the_fermi_level_per_eV_per_atom_of_its_element": {"V 3d": 0.57, "Ru 4d": 0.26}}, "structure": {"cell": {"a": 4.305, "b": 2.906, "c": 6.637, "beta": 103.88}, "sites": [["V", "1a", 0, 0, 0], ["V", "2m", 0.3688, 0, 0.6493], ["Ru", "1e", 0.5, 0.5, 0], ["Ru", "2n", 0.1144, 0.5, 0.3134]], "relaxed_in": "r²SCAN", "starting_structure": "a calculated one from the Alexandria database"}, "ground_state": {"method": "r²SCAN", "program": "our DFT code", "energy_above_hull_meV_per_atom": 7, "magnetic_order": "antiferromagnetic"}, "notes_on_the_results": {"notes": ["Within 1.5 eV of the Fermi level the density of states, per eV and atom and averaged over about 0.1 eV, is highest (2.27) at +1.20 eV. Within 1.5 eV of the Fermi level it is lowest (0.44) at +0.10 eV.", "The remaining notes are on the crystal's structure and ground state.", "The crystal's relaxation began in space group Amm2 with 6 atoms in the primitive cell, and didn't keep that symmetry.", "Against the structure on which the magnetic orders were first compared, the lowest one's relaxation strains the crystal by up to 4.5% and shifts atoms by up to 0.13 Å."]}, "run_times": {"this_property": ["Our DFT code, r²SCAN single point with density of states (12 atoms, 360 k-points, 2,070-point k-mesh for the density of states, spin-polarised): 2.7 min on 16 vCPUs (Intel Xeon)."]}}